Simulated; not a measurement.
{"formula": "La6As2P3Se", "space_group": "C2/m", "property": "electron–phonon coupling and superconductivity", "method": {"name": "Harmonic phonons and their coupling to the electrons by linear response in r²SCAN, without spin–orbit coupling, and then the isotropic Eliashberg equations, with an assumed μ* of 0.13, the conventional value (arXiv:cond-mat/9604124), which we take at the phonons' root mean square energy", "program": "dft", "known_error": "In our tests on 39 superconductors it gave 0.3 to 5.5 times the measured transition temperature, and typically 1.3 times, on 20 its λ was typically 1.5 times the value inferred from experiment, and a few metals that hardly superconduct, or don't, got transitions of up to 12 K."}, "notes": ["The mesh of phonons stands for a supercell 11 Å wide. The electrons' smearing of 0.4 eV, with which the phonons were calculated, can hide a weak charge-density wave. For the sums over the Fermi surface, the phonons and their coupling were interpolated onto a much denser mesh.", "A transition temperature of zero means that none was found down to 0.1 K."], "caution": "Some of these results are doubtful; see the notes after them.", "structure": {"cell": {"a": 18.787, "b": 4.306, "c": 8.627, "beta": 103.37}, "sites": [["La", "4i", 0.166, 0, 0.086], ["La", "4i", 0.1699, 0, 0.5813], ["La", "4i", 0.4986, 0, 0.7593], ["As", "4i", 0.3346, 0, 0.1689], ["P", "2a", 0, 0, 0], ["P", "4i", 0.3345, 0, 0.6661], ["Se", "2c", 0, 0, 0.5]], "relaxed_in": "r²SCAN+rVV10", "starting_structure": "a calculated one from the Alexandria database"}, "values": {"electron_phonon_coupling_lambda": 0.17, "lambda_by_the_element_that_moves": {"La": 0.07, "As": 0.03, "P": 0.05, "Se": 0.01}, "three_lowest_branches_share_of_lambda_percent": 4, "most_strongly_coupled_share_of_the_zone_that_gives_half_of_lambda_percent": 37, "superconducting_temperature_K": 0.0, "superconducting_temperature_at_other_mu_star_K": {"0.10": 0, "0.16": 0}, "superconducting_temperature_anisotropic_K": 0.0, "sommerfeld_coefficient_with_phonon_enhancement_mJ_per_K2_per_mol_of_formula_units": 7.0, "states_of_both_spins_at_fermi_level_per_eV_per_atom": 0.21, "plasma_energy_eV": 2.8, "root_mean_square_fermi_speed_1e6_m_per_s": 0.64, "coupling_weighted_logarithmic_mean_phonon_energy_meV": 18, "coupling_weighted_root_mean_square_phonon_energy_meV": 21, "lambda_times_mean_square_phonon_energy_meV2": 71, "phonon_energy_below_which_half_of_lambda_lies_meV": 18, "highest_phonon_energy_meV": 32}, "ground_state": {"method": "r²SCAN+rVV10", "program": "dft", "energy_above_hull_meV_per_atom": 4, "magnetic_order": "none"}, "notes_on_the_results": {"notes": ["The values aren't for the structure given, but for the one to which it relaxes again in r²SCAN without dispersion forces, where its volume is 1.1% larger.", "With an eighth of the points on the mesh for the Fermi surface, λ comes out 1% lower. The full mesh's density of states is within 3% of the converged one. The phonons' own mesh wasn't refined. At q = (0.5, 0.5, 0), q = (0.5, 0.5, −0.5), q = (1, 0, 0) and q = (1, 0, −0.5) in the reciprocal axes of the cell that is given, where a distortion would double the primitive cell, the phonons are merely interpolated, so an instability there could be missed."]}, "run_times": {"this_property": ["r²SCAN single point (12 atoms, 36 k-points): 13 s on 4 vCPUs (Intel Xeon).", "r²SCAN single point (12 atoms, 288 k-points): 17 s on 16 vCPUs (Intel Xeon).", "r²SCAN relaxation (12 atoms, 135 k-points, 4 steps): 19 s on 16 vCPUs (Intel Xeon).", "r²SCAN DFPT electron–phonon coupling with its ground state, Boltzmann resistivity and Eliashberg equations (12 atoms, 162 k-points, 6-point q-mesh, 3,072-point fine k- and q-mesh): 57 min on 60 vCPUs (Intel Xeon).", "Together these used 58 vCPU-hours."]}}